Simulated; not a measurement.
{"formula": "CsK2MnBr5", "space_group": "I4/mcm", "property": "electric field gradients and quadrupole couplings", "method": {"name": "r²SCAN+U+rVV10 (U = 1.7 eV on Mn)", "program": "dft", "known_error": "In our tests on 74 crystals, none a known magnet or with a U, 83 quadrupole couplings lay typically 10% from the measured ones, but small ones can be far off, and in four salts with nearly degenerate d orbitals Fe's Mössbauer splittings were mostly 1.6 to 3 times too large."}, "notes": ["The gradients are for atoms at rest. Vzz is the tensor's principal value of largest size. A coupling is the size of eQVzz/h, for the isotope's tabulated quadrupole moment Q (Stone, IAEA, INDC(NDS)-0833, 2021). A site's number counts its element's sites in the structure's order.", "The gradients are those of the magnetic state, whose order, uneven filling of the orbitals or slight distortion can give a site a gradient or an asymmetry that the structure's symmetry forbids. Where it makes a site's atoms differ, the largest is given. An NQR line leaves out the hyperfine field of that order, which would split it.", "The remaining notes are on the crystal's structure and ground state.", "In our tests on five chlorides and bromides, the gap in r²SCAN with a U was up to 1.5 eV too narrow.", "r²SCAN+U+rVV10 can choose the wrong magnetic order, or give one to a crystal that really has none."], "structure": {"cell": {"a": 8.958, "c": 15.024}, "sites": [["Cs", "4a", 0, 0, 0.25], ["K", "8h", 0.1578, 0.6578, 0], ["Mn", "4b", 0, 0.5, 0.25], ["Br", "4c", 0, 0, 0], ["Br", "16l", 0.1508, 0.6508, 0.3567]], "relaxed_in": "r²SCAN+U+rVV10 (U = 1.7 eV on Mn)", "starting_structure": "a calculated one from the Alexandria database"}, "values": {"sites": {"Cs": {"Vzz_1e21_V_per_m2": -3.89, "asymmetry": 0.0, "isotope": "133Cs", "quadrupole_coupling_size_MHz": 0.323, "highest_NQR_line_MHz": 0.069}, "K": {"Vzz_1e21_V_per_m2": -1.31, "asymmetry": 0.09, "isotope": "39K", "quadrupole_coupling_size_MHz": 1.91, "highest_NQR_line_MHz": 0.958}, "Mn": {"Vzz_1e21_V_per_m2": -2.09, "asymmetry": 0.0, "isotope": "55Mn", "quadrupole_coupling_size_MHz": 16.7, "highest_NQR_line_MHz": 5.0}, "Br1": {"Vzz_1e21_V_per_m2": -1.64, "asymmetry": 0.0, "Vzz_axis": "along c (towards a neighbouring Cs)", "isotope": "79Br", "quadrupole_coupling_size_MHz": 12.2, "highest_NQR_line_MHz": 6.11}, "Br2": {"Vzz_1e21_V_per_m2": 13.8, "asymmetry": 0.07, "Vzz_axis": "towards a neighbouring Mn", "isotope": "79Br", "quadrupole_coupling_size_MHz": 103, "highest_NQR_line_MHz": 51.7}}}, "ground_state": {"method": "r²SCAN+U+rVV10", "program": "dft", "energy_above_hull_meV_per_atom": 23, "magnetic_order": "antiferromagnetic"}, "notes_on_the_results": {"notes": ["By Löwdin's projections, Br1's p orbital along the axis of Vzz holds 1.87 electrons, and the two across it 1.92 each on average; Br2's p orbital along the axis of Vzz holds 1.81 electrons, and the two across it 1.90 each on average. These counts move charge from anions to cations, so they compare only between sites with like neighbours, and to about 0.03 electron. In our tests an imbalance of under 0.2 electron followed the gradient poorly."]}, "run_times": {"this_property": ["r²SCAN+U+rVV10 single point with electric field gradients (18 atoms, 75 k-points, spin-polarised): 58 s on 16 vCPUs (Intel Xeon).", "r²SCAN+U+rVV10 single point (18 atoms, 75 k-points, spin-polarised): 91 s on 16 vCPUs (Intel Xeon).", "Together these used 40 vCPU-minutes."]}}